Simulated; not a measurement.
{"series": "The ions of BHₙEt, in the gas", "what_changes": "the number of H ligands, n", "about": "These values are gathered from the members' own records, and the series may have further members that aren't given here. A pair of members is compared in the methods that have both. The methods disagree on it if two put it in opposite orders, each by more than any stated margin, and it's otherwise too close to tell if one is within that margin. Signs are counted likewise. A percentage is null where the mean size is within the margin. Agreement between methods doesn't show that they're right.", "quantities": [{"quantity": "the vertical ionisation energy, in eV", "methods_and_checks": ["Single points in PySCF, in a triple-zeta basis with diffuse functions (quadruple zeta for CCSD(T)), on ωB97X-D3(BJ) structures, with a shared spin–orbit shift and, unless the value is vertical, zero-point energy. A member may never have been made. The check that follows covers only the members that are marked as within it. On 58 measured vertical ionisation energies of main-group molecules (all closed-shell, and mostly halides, hydrides and organics), ωB97M-V is off by a mean of 0.14 eV (1.3%), which passes the limit of 3% that was set beforehand, as do its trends."], "members": [{"member": "BEt", "note": "It's within the check.", "ωB97M-V": 8.62, "PBE0-D3(BJ)": 8.35, "r²SCAN-D4": 8.18, "B2GP-PLYP-D3(BJ)": 8.43, "CCSD(T)": 8.67}, {"member": "BHEt", "ωB97M-V": 7.74, "PBE0-D3(BJ)": 7.96, "r²SCAN-D4": 8.03, "B2GP-PLYP-D3(BJ)": 7.85, "CCSD(T)": 7.86}, {"member": "BH2Et", "note": "It's within the check.", "ωB97M-V": 11.31, "PBE0-D3(BJ)": 11.08, "r²SCAN-D4": 10.92, "B2GP-PLYP-D3(BJ)": 11.32, "CCSD(T)": 11.47}], "agreement": {"margin": 0.05, "all methods": {"on_each_member's_sign": {"agree": 3, "disagree": 0}, "on_each_pair's_order": {"agree": 3, "disagree": 0}}, "PBE0-D3(BJ) against ωB97M-V": {"on_each_member's_sign": {"agree": 3, "disagree": 0}, "on_each_pair's_order": {"agree": 3, "disagree": 0}, "mean_difference": -0.0933, "mean_absolute_difference_as_percent_of_the_mean_size": 2.6, "mean_absolute_difference_in_changes_between_members_as_percent_of_their_mean_size": 13.7}, "r²SCAN-D4 against ωB97M-V": {"on_each_member's_sign": {"agree": 3, "disagree": 0}, "on_each_pair's_order": {"agree": 3, "disagree": 0}, "mean_difference": -0.18, "mean_absolute_difference_as_percent_of_the_mean_size": 4.0, "mean_absolute_difference_in_changes_between_members_as_percent_of_their_mean_size": 20.4}, "B2GP-PLYP-D3(BJ) against ωB97M-V": {"on_each_member's_sign": {"agree": 3, "disagree": 0}, "on_each_pair's_order": {"agree": 3, "disagree": 0}, "mean_difference": -0.0233, "mean_absolute_difference_as_percent_of_the_mean_size": 1.1, "mean_absolute_difference_in_changes_between_members_as_percent_of_their_mean_size": 8.4}, "CCSD(T) against ωB97M-V": {"on_each_member's_sign": {"agree": 3, "disagree": 0}, "on_each_pair's_order": {"agree": 3, "disagree": 0}, "mean_difference": 0.11, "mean_absolute_difference_as_percent_of_the_mean_size": 1.2, "mean_absolute_difference_in_changes_between_members_as_percent_of_their_mean_size": 3.1}}}, {"quantity": "the adiabatic ionisation energy, in eV", "methods_and_checks": ["Single points in PySCF, in a triple-zeta basis with diffuse functions (quadruple zeta for CCSD(T)), on ωB97X-D3(BJ) structures, with a shared spin–orbit shift and, unless the value is vertical, zero-point energy. A member may never have been made. Each ion has the lowest form that any start reached. Other isomers weren't searched for, and may lie lower. The check that follows covers only the members that are marked as within it. On 34 measured adiabatic ionisation energies of main-group molecules (mostly small hydrides, halides and alkyls, and none of Ga, In, Sn or Zn), ωB97M-V is off by a mean of 0.16 eV (1.6%), which passes the limit of 3% that was set beforehand, as do its trends."], "members": [{"member": "BEt", "note": "BEt⁺ has 1 new B–C contact at a bonding distance (1.81 Å). So this value isn't comparable with an intact ion's."}, {"member": "BHEt", "note": "It's within the check.", "ωB97M-V": 6.72, "PBE0-D3(BJ)": 6.93, "r²SCAN-D4": 6.99, "B2GP-PLYP-D3(BJ)": 6.81, "CCSD(T)": 6.86}, {"member": "BH2Et", "note": "It's within the check.", "ωB97M-V": 10.13, "PBE0-D3(BJ)": 9.94, "r²SCAN-D4": 9.85, "B2GP-PLYP-D3(BJ)": 10.15, "CCSD(T)": 10.21}]}, {"quantity": "the peak of the total cross section for ionisation by electrons, in Å²", "methods_and_checks": ["The binary-encounter-Bethe (BEB) model, on PySCF's Hartree–Fock orbitals with its threshold moved to DFT's ionisation energy, or on G₀W₀'s levels from ωB97X-D3(BJ). Both have core potentials beyond Ne. On 13 measured peak cross sections of main-group molecules (etchants, CO2 and halides of Si, Ga, Ge and Sn), BEB on Hartree–Fock's levels is off by a mean of 1.54 Å² (20.6%), and it misses the limits that were set beforehand (20% in values, 50% in their differences, and 85% of those with the right sign). On those 13, BEB on G₀W₀'s levels is off by 22.7%, and misses the limits too. On 7 more (alcohols, oxides of nitrogen and C2H2), which are too few to judge, the two are off by 12.5% and 20.6%, or 16.1% and 19.5% with a rough value for SiMe4."], "members": [{"member": "BEt", "BEB on Hartree–Fock's levels": 7.7}, {"member": "BHEt", "BEB on Hartree–Fock's levels": 8.12, "BEB on G₀W₀'s levels": 8.68}, {"member": "BH2Et", "BEB on Hartree–Fock's levels": 8.23, "BEB on G₀W₀'s levels": 8.81}]}, {"quantity": "the mean static electronic polarisability, in Å³", "methods_and_checks": ["ωB97M-V without its VV10 term, in PySCF, with all electrons in x2c-TZVPPall and diffuse functions. The polarisability is the electronic part alone, from the dipole in small static fields. The check that follows covers only the members that are marked as within it. On 16 measured polarisabilities (of hydrides, halides, three metallocenes and OsO4), ωB97M-V is off by a mean of 0.31 Å³ (3.6%), which passes the limit of 6% that was set beforehand, as do its trends."], "members": [{"member": "BEt", "ωB97M-V": 7.09}, {"member": "BHEt", "ωB97M-V": 6.86}, {"member": "BH2Et", "ωB97M-V": 6.22}]}]}